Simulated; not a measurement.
{"formula": "Bi2TeO6", "space_group": "Cmce", "property": "large polarons", "method": {"name": "r²SCAN, by Fröhlich's model and Feynman's solution of it, from the band masses, the Born charges and the vibrations at Γ", "program": "dft", "known_error": "In our tests on six simple semiconductors and halides, the electrons' coupling lay within 20% of the value that follows from measurements in five (listed by Devreese, arXiv:cond-mat/0004497) and was half of it in CuCl (whose measured phonon we took from memory), and holes, edges of d or f bands and compounds of Pb, Bi or Po weren't tested."}, "notes": ["The values leave out spin–orbit coupling.", "The remaining notes are on the crystal's structure and ground state.", "A real form can lie above another if it is made at high pressure or temperature. DFT can also misrank two forms, as r²SCAN puts rutile above anatase, and hcp Co above bcc."], "values": {"electron_frohlich_coupling": null, "electron_polaron_binding_meV": null, "electron_polaron_mass_m_e": null, "hole_frohlich_coupling": null, "hole_polaron_binding_meV": null, "hole_polaron_mass_m_e": null, "mean_longitudinal_polar_phonon_meV": null}, "structure": {"cell": {"a": 5.387, "b": 16.665, "c": 5.386}, "sites": [["Bi", "8f", 0, 0.1729, 0.4869], ["Te", "4a", 0, 0, 0], ["O", "8e", 0.25, 0.2483, 0.25], ["O", "8e", 0.25, 0.4721, 0.25], ["O", "8f", 0, 0.1094, 0.0778]], "relaxed_in": "r²SCAN", "starting_structure": "a calculated one from the Materials Project"}, "ground_state": {"method": "r²SCAN", "program": "dft", "energy_above_hull_meV_per_atom": 8, "magnetic_order": "none"}, "notes_on_the_results": {"notes": ["A vibration at Γ is imaginary, at 112i cm⁻¹, so the crystal would distort. That vibration's kinetic energy is 100% O. The model can't be solved with that vibration. ε∞, which doesn't depend on the vibrations, is 5.42.", "The remaining notes are on the crystal's structure and ground state.", "The crystal lies 8 meV per atom above another structure of this formula, one from our own calculations in space group P2_1/c.", "Without spin–orbit coupling, a wide gap in r²SCAN of an oxide of Bi is typically within about 10% of the measured edge of absorption."]}, "run_times": {"this_property": ["r²SCAN DFPT Γ-point phonons, permittivity and Born charges with their ground state (18 atoms, 75 k-points, 144-point k-mesh for the field's response in a reduced basis): 12 min on 16 vCPUs (Intel Xeon).", "r²SCAN single point with band energies, 2 runs (18 atoms, 36 k-points): 8 s (bands at 56 k-points) and 40 s (bands at 197 k-points) on 16 vCPUs (Intel Xeon).", "r²SCAN single point with band energies (18 atoms, 36 k-points, bands at 1 k-point): 7 s on 4 vCPUs (AMD EPYC).", "Together these used 3.4 vCPU-hours."]}}